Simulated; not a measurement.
{"formula": "Hf2Pt9Cu", "space_group": "P4/mmm", "property": "plasma frequency and Fermi velocity", "method": {"name": "r²SCAN", "program": "The DFT code and BoltzTraP2 26.3.1", "known_error": "In our tests on 28 metals, its plasma frequencies missed the measured ones by 13% in the median and were mostly too high, most of all in the magnets Fe and FeSn, at 1.7 and 2.6 times the measured."}, "notes": ["BoltzTraP2 interpolated the bands from 702 irreducible k-points. The sums over the Fermi surface are at 300 K, without spin–orbit coupling. The plasma frequency is Drude's, unscreened. All electrons are taken to have one mean free path λ, which isn't calculated. Correlations that make electrons heavier are left out."], "values": {"plasma_frequency_eV": 4.04, "rms_fermi_velocity_1e5_m_per_s": 3.62, "resistivity_times_mean_free_path_1e-16_ohm_m2": 12.0, "lowest_plasma_frequency_eV": 3.44, "highest_plasma_frequency_eV": 4.32, "resistivity_times_mean_free_path_along_best_axis_1e-16_ohm_m2": 10.4, "resistivity_times_mean_free_path_along_worst_axis_1e-16_ohm_m2": 17.3}, "structure": {"cell": {"a": 3.973, "c": 11.812}, "sites": [["Hf", "2g", 0, 0, 0.3249], ["Pt", "1c", 0.5, 0.5, 0], ["Pt", "2e", 0, 0.5, 0.5], ["Pt", "2h", 0.5, 0.5, 0.331], ["Pt", "4i", 0, 0.5, 0.1612], ["Cu", "1a", 0, 0, 0]], "relaxed_in": "r²SCAN", "starting_structure": "a calculated one from the Alexandria database"}, "ground_state": {"method": "r²SCAN", "program": "dft", "energy_above_hull_meV_per_atom": 3, "magnetic_order": "none"}, "notes_on_the_results": {"notes": ["The plasma frequency is 4.32 eV in the ab plane and 3.44 along c, with a root mean square of 4.04. On their own k-mesh, these sums have 0.74 states per eV and atom at the Fermi level.", "The resistivity times λ is 10.4 × 10⁻¹⁶ Ω m² in the ab plane and 17.3 along c, with a harmonic mean of 12.0."]}, "run_times": {"this_property": ["r²SCAN single point with band energies (12 atoms, 256 k-points, bands at 56 k-points): 30 s on 4 vCPUs (Intel Xeon).", "r²SCAN single point with band energies, 6 runs (12 atoms, 256 k-points): from 10 s (bands at 126 k-points) to 31 s (bands at 320 k-points) on 16 vCPUs (AMD EPYC), summing to 2.2 min.", "BoltzTraP2, band interpolation and Boltzmann transport, 4 runs (12 atoms, 9 bands): from 4 s (56 irreducible k-points) to 8 s (702 irreducible k-points) on 4 vCPUs (AMD EPYC), summing to 22 s.", "Together these used 39 vCPU-minutes."]}}